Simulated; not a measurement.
{"formula": "Ba5Hf4S13", "space_group": "I4/mmm", "property": "relaxed structure and formation energy", "method": {"name": "r²SCAN+rVV10", "program": "dft", "known_error": "On compounds with a large volume per atom in our tests, it missed measured formation enthalpies by 0.06 eV per atom and volumes by 1.7% on average. Its competing phases and elements may have used any of our builds. Put on one zero, their energies agreed within 0.13 meV per atom in nine of ten, but about one magnetic run in fifty ended in another state."}, "notes": ["A learned potential took the relaxation's first steps, and DFT finished it. No distortion of lower symmetry was looked for, except any that an order of spins or orbitals brings, so the crystal may be unstable against one.", "The values with spin–orbit coupling rest on a further run, with no atom moved. All the others leave it out.", "The hull is built from a list of measured and predicted phases of these elements, in the same method. Most of those were relaxed by a learned potential and then loosely by DFT, which in a few left the potential's cell as it was.", "In our tests the cohesive energies of 22 transition metals missed by 0.4 eV per atom on average, and a compound carries its elements' errors in proportion.", "A label such as Ba1 counts that element's sites, in the structure's order.", "The formation energy is relative to bcc Ba, hcp Hf and orthorhombic S₈.", "Our list of phases has no other structure of this formula, so none was compared."], "caution": "Some of these results are doubtful; see the notes after them.", "structure": {"cell": {"a": 4.965, "c": 45.407}, "sites": [["Ba", "2a", 0, 0, 0], ["Ba", "4e", 0, 0, 0.1072], ["Ba", "4e", 0, 0, 0.211], ["Hf", "4e", 0, 0, 0.3339], ["Hf", "4e", 0, 0, 0.4449], ["S", "2b", 0, 0, 0.5], ["S", "4e", 0, 0, 0.2792], ["S", "4e", 0, 0, 0.3903], ["S", "8g", 0, 0.5, 0.0546], ["S", "8g", 0, 0.5, 0.1632]], "relaxed_in": "r²SCAN+rVV10", "before_relaxation": {"source": "a calculated one from the Materials Project", "space_group": "I4/mmm", "cell": {"a": 5.004, "c": 45.762}, "sites": [["Ba", "2a", 0, 0, 0], ["Ba", "4e", 0, 0, 0.1075], ["Ba", "4e", 0, 0, 0.211], ["Hf", "4e", 0, 0, 0.3338], ["Hf", "4e", 0, 0, 0.4447], ["S", "2b", 0, 0, 0.5], ["S", "4e", 0, 0, 0.2795], ["S", "4e", 0, 0, 0.3902], ["S", "8g", 0, 0.5, 0.0548], ["S", "8g", 0, 0.5, 0.1634]]}}, "values": {"formation_energy_eV_per_atom": -2.181, "energy_above_hull_meV_per_atom": 14, "cohesive_energy_eV_per_atom": 5.72, "band_gap_eV": 0.91, "gap_is_direct": false, "least_direct_gap_eV": 1.27, "density_g_per_cm3": 5.39, "volume_Å3_per_atom": 25.44, "magnetic_order": "none", "formation_energy_with_spin_orbit_eV_per_atom": -2.179, "band_gap_with_spin_orbit_eV": 0.89, "least_direct_gap_with_spin_orbit_eV": 1.17, "dimensions_of_bonding": 3, "is_polar": false, "nearest_neighbours_Å": {"Hf–S": 2.48, "Ba–S": 3.1}, "neighbours": {"Ba1 and Ba2": "12 S at 3.45 to 3.55 Å [BaS₁₂ cuboctahedron]", "Ba3": "9 S (1 at 3.10, 4 at 3.30 and 4 at 3.54 Å)", "Hf1 and Hf2": "6 S at 2.48 to 2.56 Å [HfS₆ octahedron, angles 87 to 93°]", "S1, S3, S4 and S5": "2 Hf at 2.48 to 2.56 Å (174 to 180° apart) and 4 Ba at 3.30 to 3.55 Å", "S2": "1 Hf at 2.48 Å and 5 Ba (1 at 3.10 and 4 at 3.54 Å)"}, "lowest_mixture_of_other_formulas": [{"formula": "BaHfS3", "space_group": "Pnma", "share_of_atoms": 0.833, "formation_energy_eV_per_atom": -2.164, "structure_is_from": "the Materials Project"}, {"formula": "Ba4HfS6", "space_group": "R-3c", "share_of_atoms": 0.167, "formation_energy_eV_per_atom": -2.35, "structure_is_by_analogy": true}], "energy_above_that_mixture_meV_per_atom": 14}, "notes_on_the_results": {"notes": ["Through their 12 S, Ba1 and Ba2 each share faces with 6 Ba and 8 Hf, and corners with 12 Ba. Through its 9 S, Ba3 shares faces with 5 Ba and 4 Hf, edges with 4 Ba, and corners with 8 Ba and 1 Hf. Through its 6 S, Hf1 shares faces with 8 Ba, and corners with 1 Ba and 5 Hf (Hf–S–Hf 174 to 180°). Through its 6 S, Hf2 shares faces with 8 Ba, and corners with 6 Hf (Hf–S–Hf 179 to 180°).", "The relaxed crystal is itself among the listed phases, one from the Materials Project, and the Materials Project or the COD lists a sample in its space group.", "No moments survive from a start with parallel spins.", "The band gap is indirect, from the zone-boundary point k = (0.5, 0.5, 0) to Γ. The least direct gap lies at Γ. Here k is in the reciprocal axes of the conventional cell.", "At its size, the gap in r²SCAN+rVV10 is typically 20 to 40% too narrow, by our tests, and can be under half the real one."]}, "run_times": {"relaxation_and_ground_state": ["r²SCAN+rVV10 single point, 2 runs (22 atoms, 25 k-points): 15 s and 41 s (spin-polarised) on 4 vCPUs.", "r²SCAN+rVV10 single point, 2 runs (22 atoms): 10 s (81 k-points) and 16 s (200 k-points) on 16 vCPUs (AMD EPYC).", "r²SCAN+rVV10 relaxation, 2 runs (22 atoms): 11 s (49 k-points, 3 steps) and 12 s (25 k-points, 5 steps) on 16 vCPUs (AMD EPYC).", "r²SCAN+rVV10 single point with band energies, 2 runs (22 atoms, 49 k-points): 10 s (bands at 11 k-points) and 22 s (bands at 45 k-points) on 16 vCPUs (AMD EPYC).", "r²SCAN+rVV10+SOC single point with band energies (22 atoms, 25 k-points, bands at 9 k-points): 15 s on 16 vCPUs (AMD EPYC).", "Together these used 29 vCPU-minutes."]}}